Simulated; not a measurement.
{"formula": "Fe2MnGa", "space_group": "I4/mmm", "property": "Bader charges", "method": {"name": "r²SCAN, with Bader's analysis of the density", "program": "our DFT code", "known_error": "In our tests on over 100 crystals, our DFT code's and VASP's mean charges of an element differed by 0.01 e in the median, and by about 0.3 e at most, in perchlorates, where our DFT code's match a calculation with all the electrons."}, "notes": ["A Bader charge is not an oxidation state: in a salt it's usually smaller, and in an alloy it also counts how the atoms share the space.", "Our own script averages the atoms' charges, and gives any maximum of the density on a bond between two like atoms of a non-metal or metalloid to those atoms.", "Electrons between the atoms, as in an electride, count as an atom's unless the density has a maximum there.", "The remaining notes are on the crystal's structure and ground state.", "r²SCAN puts the magnetic metals Cr, Fe and Co too low in energy beside many of their compounds, so one that has been made can seem unstable, most of all where that element is among its competing phases.", "A non-collinear magnetic order, of which none was calculated, may be lower.", "r²SCAN can give a metal moments that are too large, or that the real one lacks, and can choose the wrong order."], "caution": "The crystal's structure or ground state is in some doubt; see the notes after the results.", "structure": {"cell": {"a": 3.638, "c": 7.932}, "sites": [["Fe", "4d", 0, 0.5, 0.25], ["Mn", "2a", 0, 0, 0], ["Ga", "2b", 0, 0, 0.5]], "relaxed_in": "r²SCAN", "starting_structure": "a calculated one from the Materials Project"}, "values": {"mean_charges_e": {"Fe": 0.0, "Mn": 0.3, "Ga": -0.31}, "mean_basin_volumes_Å3": {"Fe": 12.8, "Mn": 12.1, "Ga": 14.7}}, "ground_state": {"method": "r²SCAN", "program": "our DFT code", "energy_above_hull_meV_per_atom": 88, "magnetic_order": "ferromagnetic", "kind_of_order_is_decided_in_this_method": false}, "notes_on_the_results": {"notes": ["The remaining notes are on the crystal's structure and ground state.", "The magnetic order is undecided, since the lowest states are too close to rank with confidence."]}, "run_times": {"this_property": ["Our DFT code, r²SCAN single point with Bader charges (4 atoms, 3,888 k-points, spin-polarised): 92 s on 4 vCPUs (Intel Xeon)."]}}